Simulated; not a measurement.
{"material": "amorphous SiO₂/largely crystalline HfO₂ with an oxide layer of Ta, at 3.6×10¹⁴ cations/cm²", "family": "thinner and thicker dipole layers between amorphous silica and largely crystalline hafnia", "design": {"dopant": "Ta", "codopant": null, "share": 50, "cations": 4}, "added_cations_1e14_per_cm2": {"Ta": 3.63}, "method": "Learned potentials made this structure. NEP89 quenched the two films, and PET-MAD relaxed them, and then, with every mass set to 25 u, melted the middle of the stack at 5000 K, held it at 3200 K for 4.5 ps, cooled it to 1400 K in 9 ps and then to 100 K, and relaxed it. r²SCAN at 500 eV (PAW, Γ point, dipole correction) then relaxed it for up to 12 steps, towards 0.12 eV/Å. Atoms tagged 0 stayed where the potentials put them, and those tagged 2 moved as one body. The undoped stacks' and crystalline oxides' values were calculated beforehand in the DFT code, with the same PAW files. A threshold shift is the vacuum step of a blank, which is the same stack with a layer of HfO₂, less this stack's. The blank's layer has as many cations as this one. What HSE06 adds to the blank is taken from a blank with eight. No cell was tested for whether bonds still join the silica to the hafnia.", "check_against_measurements": "At this dose the method failed its check. With La, Al and Y, mean shifts from the blank were 0.165 V off, where predicting no shift gives 0.166, though the three came out in the measured order. From the stack with no layer, which wasn't the check's zero, they were 0.05 V off. The measured values were interpolated or scaled from other doses, and the other elements and quantities are unchecked at this one. Measured with Ta alone, in other stacks: about +0.1 V from a cap of unknown dose (Sato et al., VLSI Symposium 2008).", "limits": "There is no silicon channel, gate metal or fixed charge, and the layer was put at the interface by hand. The potentials have no explicit long-range electrostatics. PET-MAD's energies favour large dipoles more than r²SCAN's do, so it probably exaggerates differences between layers. The slab's free faces can set its gap. The melt's height is fixed by an assumed volume for each oxide, which the added thickness mostly repeats.", "note": "This is one small glass. Its step scatters from glass to glass by 0.6 to 1.2 V, depending on the layer, so only the mean of many is a prediction. A state's shares are as the DFT code divides it among the atoms, and another division would give other shares.", "zero_of_the_shifts": "The blank only adds HfO₂ to HfO₂, which should shift nothing, yet its vacuum step lies 0.21 ± 0.05 V from that of the stack with no layer, for an unknown cause. So the zero of these shifts is unsure by about that much, and those from the blank were mostly more negative than the measured ones.", "threshold_shift_of_all_cells_V": {"mean": -0.264, "standard_error": 0.068, "cells": 128, "mean_from_the_stack_with_no_layer": -0.051}, "r2SCAN": {"vacuum_step_hafnia_less_silica_eV": -0.822, "slab_gap_eV": 4.142, "highest_filled_state_shares": {"O": 0.95, "Si": 0.0, "Hf": 0.04, "Ta": 0.0}, "lowest_empty_state_shares": {"O": 0.37, "Si": 0.01, "Hf": 0.16, "Ta": 0.46}, "threshold_shift_V": -0.749, "largest_force_left_eV_per_angstrom": 0.622, "dopants": {"Ta": {"effective_coordination_number": 4.46, "oxygen_bond_angstrom": 1.903, "share_of_its_oxygens_on_Si": 0.17, "share_of_its_oxygens_on_Hf": 0.78}}, "Si_O_Si_bridges": 44, "oxygens_on_one_Si": 8, "O_O_bonds": 0}, "structure_from_the_learned_potentials": {"cell_angstrom": [10.5, 10.5, 28.0], "elements": "O O O O O Si Si O O O O O O O Si O O Si O O O Si Si Si Si O O Si O O O Si O Si O O O O O O O Si O O O Si O Si O O Si Si O O Si O Si O O Si Si O O O Si O Si O O Si O Si Hf Hf Hf Hf Hf O O O O Hf O O Hf O Hf Hf Hf O O O O Hf O Hf O O O O O O O O O O O O O O O Hf Hf O Hf O Hf O O O Hf O Hf O O O O Hf O Hf O Hf Hf Hf O O O O O O O O O Hf O O O Ta O Ta Ta O Ta O O O O O", "tags": "11101111001111100001111010001011000001101101100001000001001011000110000121212121212221212211122211122221221121121221221211112211111121221221221111111111111111", "positions_angstrom": [[3.38, 6.469, 12.75], [2.497, 8.174, 10.74], [2.118, 4.638, 10.007], [6.349, 4.383, 5.69], [6.992, 8.909, 9.275], [3.628, 7.813, 11.873], [1.656, 3.792, 11.324], [4.978, 7.685, 10.996], [3.03, 7.819, 6.042], [0.044, 4.913, 8.421], [10.277, 0.19, 10.058], [7.992, 4.096, 11.776], [8.167, 9.932, 11.422], [5.712, 5.218, 11.43], [9.795, 9.521, 14.191], [4.617, 9.996, 6.211], [5.6, 1.878, 5.696], [1.66, 4.864, 8.477], [2.139, 3.711, 7.445], [2.624, 3.997, 12.555], [7.532, 7.306, 11.302], [6.475, 3.729, 11.37], [2.5, 9.073, 9.363], [7.954, 4.515, 5.954], [6.152, 6.637, 10.738], [3.749, 8.804, 8.391], [10.024, 2.492, 7.376], [2.183, 3.877, 5.824], [6.448, 2.989, 9.933], [4.959, 3.397, 7.77], [10.312, 10.231, 12.829], [9.302, 3.294, 11.312], [3.728, 3.622, 5.394], [8.817, 10.15, 6.09], [9.662, 0.844, 5.359], [1.021, 2.878, 5.228], [1.15, 9.013, 8.389], [3.645, 0.934, 12.261], [6.366, 6.39, 9.155], [2.187, 6.271, 7.882], [0.115, 4.123, 11.734], [3.023, 1.315, 10.812], [5.723, 0.973, 8.169], [9.475, 8.338, 9.744], [2.632, 0.067, 9.911], [6.803, 7.678, 8.241], [1.872, 5.429, 5.415], [10.202, 9.527, 8.873], [5.679, 7.827, 7.072], [0.528, 9.388, 15.236], [5.149, 3.364, 6.142], [10.038, 2.383, 5.748], [9.385, 9.998, 7.592], [8.171, 4.303, 7.57], [5.798, 0.552, 6.587], [4.069, 2.175, 9.939], [9.48, 3.697, 8.318], [8.848, 3.365, 5.208], [9.246, 1.825, 11.96], [4.233, 8.568, 6.877], [8.057, 8.618, 10.493], [9.211, 3.058, 9.734], [7.244, 10.468, 6.207], [8.555, 5.945, 5.438], [9.135, 7.288, 6.157], [1.68, 2.204, 10.966], [5.314, 2.35, 8.945], [8.223, 7.359, 7.516], [0.26, 7.228, 6.335], [1.817, 6.752, 6.37], [8.934, 8.699, 5.356], [9.548, 0.306, 11.517], [0.937, 1.352, 22.356], [5.035, 4.729, 18.653], [3.532, 3.102, 21.271], [10.444, 8.393, 18.69], [8.78, 6.602, 21.247], [3.572, 3.208, 19.166], [2.415, 4.851, 20.975], [5.401, 0.096, 17.386], [7.66, 4.853, 20.963], [4.356, 4.396, 13.35], [4.902, 3.106, 22.744], [7.345, 10.096, 22.781], [6.197, 1.351, 22.367], [8.967, 9.938, 19.131], [3.533, 6.604, 21.268], [7.61, 3.383, 17.38], [8.778, 10.102, 21.246], [2.089, 3.1, 22.792], [5.847, 0.295, 14.804], [9.896, 7.423, 16.841], [4.242, 7.932, 16.658], [6.197, 4.852, 22.364], [10.147, 3.102, 22.722], [0.941, 4.85, 22.358], [3.663, 4.825, 17.167], [7.911, 1.145, 17.358], [1.221, 6.726, 19.104], [4.942, 1.358, 20.785], [4.942, 8.352, 20.784], [7.346, 6.602, 22.778], [2.088, 6.602, 22.784], [3.947, 8.809, 13.156], [7.661, 8.352, 20.96], [10.189, 1.356, 20.766], [5.832, 2.773, 18.197], [8.78, 3.051, 19.09], [10.19, 8.356, 20.768], [8.156, 2.994, 15.462], [2.889, 1.552, 17.356], [6.198, 8.35, 22.362], [5.154, 8.646, 18.286], [7.345, 3.103, 22.78], [0.941, 8.353, 22.355], [6.687, 5.127, 17.761], [3.53, 10.105, 21.267], [4.901, 10.105, 22.739], [0.883, 3.205, 18.593], [2.086, 10.103, 22.788], [3.925, 7.407, 14.641], [9.13, 6.673, 19.19], [4.454, 1.36, 18.647], [4.98, 5.781, 14.626], [10.148, 6.603, 22.722], [4.901, 6.604, 22.744], [0.833, 10.397, 18.608], [1.54, 0.018, 16.666], [1.518, 3.145, 15.635], [2.572, 6.759, 17.557], [4.138, 6.718, 18.971], [10.367, 5.153, 18.712], [8.778, 3.103, 21.248], [9.784, 1.217, 18.571], [2.414, 1.354, 20.972], [10.189, 4.85, 20.77], [1.713, 8.566, 17.42], [2.416, 8.356, 20.974], [4.94, 4.857, 20.785], [3.861, 9.96, 19.168], [10.145, 10.108, 22.721], [7.661, 1.352, 20.969], [2.105, 6.944, 15.303], [10.014, 3.597, 15.489], [5.64, 3.046, 12.54], [4.134, 2.745, 14.59], [10.204, 5.362, 14.613], [4.216, 0.971, 14.098], [8.476, 10.074, 14.947], [2.244, 3.434, 17.319], [7.083, 10.358, 16.28], [10.492, 1.344, 16.654], [0.157, 7.054, 15.227], [6.941, 8.734, 17.199], [2.978, 0.139, 15.125], [9.622, 7.912, 13.886], [9.35, 4.493, 17.081], [1.245, 5.256, 17.132]]}, "structure_after_r2SCAN": {"cell_angstrom": [10.5, 10.5, 28.0], "elements": "O O O O O Si Si O O O O O O O Si O O Si O O O Si Si Si Si O O Si O O O Si O Si O O O O O O O Si O O O Si O Si O O Si Si O O Si O Si O O Si Si O O O Si O Si O O Si O Si Hf Hf Hf Hf Hf O O O O Hf O O Hf O Hf Hf Hf O O O O Hf O Hf O O O O O O O O O O O O O O O Hf Hf O Hf O Hf O O O Hf O Hf O O O O Hf O Hf O Hf Hf Hf O O O O O O O O O Hf O O O Ta O Ta Ta O Ta O O O O O", "tags": "11101111001111100001111010001011000001101101100001000001001011000110000121212121212221212211122211122221221121121221221211112211111121221221221111111111111111", "positions_angstrom": [[3.318, 6.372, 12.653], [2.399, 8.059, 10.657], [2.173, 4.654, 9.984], [6.349, 4.383, 5.69], [6.93, 8.948, 9.222], [3.535, 7.72, 11.782], [1.673, 3.788, 11.273], [4.886, 7.625, 10.905], [3.03, 7.819, 6.042], [0.044, 4.913, 8.421], [10.295, 0.2, 10.044], [8.01, 4.043, 11.798], [8.05, 10.123, 11.265], [5.773, 5.235, 11.45], [9.67, 9.342, 14.137], [4.617, 9.996, 6.211], [5.6, 1.878, 5.696], [1.66, 4.864, 8.477], [2.139, 3.711, 7.445], [2.632, 3.906, 12.517], [7.445, 7.457, 11.333], [6.484, 3.725, 11.386], [2.488, 9.038, 9.353], [7.954, 4.515, 5.954], [6.142, 6.663, 10.743], [3.749, 8.804, 8.391], [10.024, 2.492, 7.376], [2.183, 3.877, 5.824], [6.432, 3.0, 9.94], [4.959, 3.397, 7.77], [10.136, 10.05, 12.745], [9.337, 3.3, 11.293], [3.728, 3.622, 5.394], [8.817, 10.15, 6.09], [9.662, 0.844, 5.359], [1.021, 2.878, 5.228], [1.15, 9.013, 8.389], [3.596, 0.989, 12.228], [6.427, 6.39, 9.173], [2.187, 6.271, 7.882], [0.136, 4.177, 11.625], [2.993, 1.316, 10.766], [5.723, 0.973, 8.169], [9.409, 8.388, 9.758], [2.641, 0.002, 9.959], [6.803, 7.678, 8.241], [1.872, 5.429, 5.415], [10.202, 9.527, 8.873], [5.679, 7.827, 7.072], [0.36, 9.561, 15.164], [5.149, 3.364, 6.142], [10.038, 2.383, 5.748], [9.385, 9.998, 7.592], [8.171, 4.303, 7.57], [5.798, 0.552, 6.587], [4.048, 2.153, 9.893], [9.48, 3.697, 8.318], [8.848, 3.365, 5.208], [9.392, 1.85, 12.005], [4.233, 8.568, 6.877], [7.976, 8.728, 10.461], [9.186, 3.035, 9.722], [7.244, 10.468, 6.207], [8.555, 5.945, 5.438], [9.135, 7.288, 6.157], [1.651, 2.214, 10.853], [5.314, 2.35, 8.944], [8.223, 7.359, 7.516], [0.26, 7.228, 6.335], [1.817, 6.752, 6.37], [8.934, 8.699, 5.356], [9.516, 0.321, 11.478], [0.681, 1.414, 22.116], [4.798, 4.78, 18.423], [3.276, 3.164, 21.032], [10.178, 8.418, 18.45], [8.524, 6.664, 21.008], [3.34, 3.28, 18.932], [2.159, 4.912, 20.736], [5.244, 0.133, 17.255], [7.404, 4.915, 20.724], [4.332, 4.404, 13.338], [4.646, 3.168, 22.505], [7.089, 10.158, 22.542], [5.941, 1.412, 22.128], [8.723, 9.985, 18.895], [3.277, 6.666, 21.029], [7.332, 3.417, 17.119], [8.522, 10.164, 21.007], [1.833, 3.161, 22.553], [5.738, 0.244, 14.673], [9.739, 7.277, 16.654], [4.01, 7.998, 16.512], [5.941, 4.914, 22.125], [9.891, 3.163, 22.483], [0.685, 4.911, 22.118], [3.405, 4.914, 16.964], [7.719, 1.169, 17.176], [0.936, 6.731, 18.89], [4.686, 1.42, 20.546], [4.686, 8.414, 20.545], [7.09, 6.664, 22.539], [1.832, 6.664, 22.545], [3.801, 8.755, 13.031], [7.405, 8.413, 20.721], [9.933, 1.417, 20.527], [5.61, 2.83, 18.027], [8.523, 3.144, 18.863], [9.934, 8.418, 20.528], [7.786, 2.902, 15.215], [2.66, 1.631, 17.164], [5.942, 8.411, 22.123], [4.918, 8.688, 18.16], [7.089, 3.165, 22.541], [0.685, 8.415, 22.116], [6.444, 5.168, 17.492], [3.274, 10.167, 21.028], [4.645, 10.167, 22.5], [0.658, 3.315, 18.377], [1.83, 10.164, 22.549], [3.785, 7.416, 14.543], [8.832, 6.724, 18.952], [4.221, 1.419, 18.431], [4.894, 5.826, 14.589], [9.892, 6.665, 22.483], [4.645, 6.665, 22.505], [0.562, 10.482, 18.371], [1.368, 0.067, 16.502], [1.357, 3.202, 15.396], [2.319, 6.826, 17.389], [3.887, 6.767, 18.787], [10.04, 5.198, 18.424], [8.522, 3.164, 21.008], [9.537, 1.293, 18.362], [2.158, 1.416, 20.733], [9.933, 4.912, 20.53], [1.509, 8.628, 17.285], [2.16, 8.417, 20.735], [4.684, 4.918, 20.546], [3.579, 10.031, 18.936], [9.889, 10.17, 22.482], [7.405, 1.413, 20.73], [1.934, 6.928, 15.111], [9.731, 3.182, 15.252], [5.623, 3.041, 12.535], [4.105, 2.799, 14.629], [10.018, 5.006, 14.366], [4.142, 1.038, 14.05], [8.282, 9.824, 14.845], [2.005, 3.507, 17.086], [6.924, 10.304, 16.171], [10.253, 1.491, 16.412], [0.014, 6.604, 15.107], [6.707, 8.698, 17.113], [2.888, 0.171, 15.017], [9.672, 7.726, 13.833], [9.183, 4.298, 16.767], [0.969, 5.351, 16.841]]}, "run_times": ["melt and quench of 2 cells with the learned potential PET-MAD, 64 runs (158 atoms): 1,997 to 5,531 s each on 4 vCPUs (AMD EPYC, Intel Xeon).", "r²SCAN relaxation, 128 runs (158 atoms): 118 to 1,079 s each on 16 vCPUs (AMD EPYC, Intel Xeon).", "HSE06 single point, 4 runs (158 atoms): 459 to 984 s each on 16 vCPUs (AMD EPYC, Intel Xeon)."]}